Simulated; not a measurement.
{"film": "amorphous In–Zn oxide (In:Zn = 5:1)", "defect": "one added H", "method": "Plane-wave PAW DFT in VASP 6.6.1, with the potentials In_d, Ga_d_GW, Zn, O and H, at 450 eV, in a periodic amorphous cell of about 72 metal atoms, made self-consistent at the one k-point (¼, ¼, ¼). Each run begins with a rough one in PBEsol, which in a charged cell gives a BRMIX warning, as it starts from neutral atoms. Every run is a single point at a structure that r²SCAN relaxed in our DFT code, in a cell that a learned potential had quenched. A defect's structure is a minimum from a search about one site. It needn't be the lowest there, nor its charge the stable one. The cell has one defect for about 100 O, and a uniform background cancels any charge. Its O are matched to the perfect film's by the least movement, which also names any vacant site, and a distance from the defect is from the nearest of that site and its H. r²SCAN and LAK are meta-GGAs, and HSE06 is a screened hybrid. A shift is a core electron's binding energy, as XPS sees it, less its element's mean in the perfect cell. An initial-state shift has no hole, and is that of the depth of r²SCAN's 1s level, for the metals too. A shift with the hole comes from the cost in total energy of taking an electron from one atom's O 1s, In 3d, Ga 2p or Zn 2p shell and out of the cell, while the valence electrons relax, without spin, and the atoms and the other core electrons are held. That cost less the 1s level's depth is set against its mean over eight O, or two atoms of that metal, drawn at random from the perfect cell, and the difference is added to the initial-state shift. A defect's cell is aligned with the perfect one on the levels of the half of the atoms that lie furthest from the defect. The atoms described are any hydroxyl's O, the nearest metal to any H on metal and, where electrons are trapped, the nearby metal or pair of metals whose spheres gain most s electrons in r²SCAN. Beside an H, those must also match the metals that hold the electrons in our DFT code. If that leaves no O or no metal, the most changed one is added, which is that within 4 Å whose 1s level the defect moves most, up or down. In, Ga and Zn count as bonded to O within 2.65, 2.35 and 2.5 Å, and to H within 2.45, 2.2 and 2.25, and H to O within 1.3.", "film's_making": "The film is modelled by 7 cubic, periodic and stoichiometric cells of 174 atoms, with no surface and no hydrogen of their own. A learned potential cooled each from a melt, at 30 K/ps from 1,900 to 700 K, at no pressure. Most compositions were cooled more slowly, but those like this one then tend to crystallise. 1 more of this film's cells was dropped for beginning to crystallise. r²SCAN relaxed the cells to zero pressure, though a cube keeps a shear stress of about 1 GPa, and aged them: it put a vacancy (neutral, and +2) or a proton at each O, or a hydride beside each metal atom, relaxed, undid that and relaxed again, and kept any form that was over 0.04 eV lower with no O–O or metal–metal bond. A wider search can still find lower ones. A sputtered or ALD film isn't made so, and its structure may differ.", "known_errors": "An initial-state shift can have the wrong sign beside a defect: in our first 450 or so defects, r²SCAN's hole added 0.4 to 1.0 eV at a hydroxyl, and took 0.3 to 1.0 eV from a metal with trapped electrons, 0.2 ± 0.1 from a hydride's metal and 0.1 ± 0.2 from an O beside a vacancy. Beside a charged defect that was alone, with no free carriers, the shifts would be roughly 0.2 eV higher for each positive charge and lower for each negative one, which can be 100% of them, and that isn't added. The few drawn atoms leave the zero of the shifts with a hole unsure by about 0.04 eV, or 8% of a shift of 0.5 eV. In five defects' cells, a cutoff of 600 eV or four k-points moved r²SCAN's shifts by at most 0.01 eV, or 2% of their mean size. Between gases, such shifts were within about 5% of those of PySCF with all electrons, though each metal had only two or three gases. No larger cell was tried, and no second code has repeated a film.", "lab_check": "Against hydroxyls' measured O 1s shifts in eight crystalline hydroxides and oxyhydroxides, r²SCAN's were 14% (0.16 eV) off on average, mostly too small, which passes our bar of 25%. LAK's and HSE06's were 12% off. In amorphous InGaZnO₄, ZnGa₂O₄ and ZnAl₂O₄, seven separations of O 1s from a metal's line, less the same in that metal's own oxide, were 92% (0.23 eV) off in r²SCAN, which misses that bar, though the sources themselves scatter by 0.1 to 0.3 eV. The shifts of metal–metal bonds in GaSe and InSe had the right sign and were 33% too small, but are too few for a test. No shift at a vacancy or a hydride was checked.", "series": "XPS shifts: added H atoms in amorphous In–Zn oxide (In:Zn = 5:1)", "cell": {"name": "cell 5, site 156", "atoms_with_no_defect": "In60 Zn12 O102", "side_Å": 13.24, "film's_density_g/cm³": 6.63}, "charge": "−1", "hydrogen_is": "a hydroxyl", "atoms_within_4_Å_of_the_defect_or_described_below,_by_their_numbers_in_this_cell,_xyz_in_Å": "H 174: 0.00 0.00 0.00; O 77: 0.83 -0.15 -0.49; O 156: -2.05 0.41 1.21; In 54: 2.39 -0.20 1.11; O 116: 0.95 0.90 2.35; In 30: 1.94 1.49 -1.70; O 167: 1.20 -1.76 2.13; In 53: 1.60 -2.07 -1.51; O 126: -0.22 -1.80 -2.68; In 33: 0.67 2.82 1.60; O 120: 2.81 1.74 0.34; In 18: -0.77 0.08 -3.24; In 25: -2.92 1.65 -0.18; Zn 63: 0.08 -0.61 3.31; O 168: -2.54 0.60 -2.22; O 72: 0.31 1.73 -2.94; In 0: -2.59 -1.67 1.73; O 89: 0.46 -3.51 -0.56; In 45: -1.47 -2.97 -1.49; O 94: -2.92 -2.15 -0.33; O 142: 2.62 -0.52 -2.53; O 146: 3.41 -1.73 -0.10; In 59: -0.09 4.15 -0.77", "about_this_form": ["This form is a minimum in r²SCAN, but not in HSE06. Relaxing it in HSE06 in our DFT code led to another structure, with a move of 0.6 Å and a formation energy about 0.1 eV lower. All values here, HSE06's included, are at r²SCAN's structure.", "In r²SCAN this form's highest filled level lies over the conduction edge or within 0.3 eV of it, so in a larger cell the band may take its electrons.", "Its H is bonded as at charge +1, and metals nearby trap the two further electrons. Except in Ga-rich films with no In, such forms nearly always lie over their site's form at +1 in HSE06, even with the Fermi level at the conduction edge.", "The film doesn't go back once this defect is undone, so its changes include a lasting rearrangement."], "atoms": [{"line": "O 1s of atom 77", "is": "a hydroxyl's O", "neighbours_(and_how_many_O_each_metal_has)": "In at 2.24 Å (6 O), In at 2.30 Å (6 O), In at 2.32 Å (5 O); H at 0.973 Å", "from_the_defect_Å": 0.97, "in_the_perfect_film": "In at 2.14 Å (5 O), In at 2.14 Å (6 O), In at 2.15 Å (6 O), In at 2.39 Å (5 O)", "moved_from_there_Å": 2.56, "initial-state_shift_in_r²SCAN_eV": 1.14, "of_which_the_change_from_the_perfect_film_eV": 0.98, "shift_with_the_hole_eV": {"r²SCAN": 1.89, "LAK": 2.03, "HSE06": 1.88}}, {"line": "In 3d of atom 33", "is": "a metal with a share of the trapped electrons", "neighbours": "O at 2.07, 2.15, 2.23 and 2.28 Å; nearest metal In at 2.83 Å", "from_the_defect_Å": 3.31, "in_the_perfect_film": "O at 2.06, 2.10, 2.14, 2.19, 2.29 and 2.45 Å; nearest metal In at 3.12 Å", "moved_from_there_Å": 0.2, "s_electrons_gained_in_r²SCAN": 0.09, "initial-state_shift_in_r²SCAN_eV": 0.54, "of_which_the_change_from_the_perfect_film_eV": 0.65, "shift_with_the_hole_eV": {"r²SCAN": -0.21, "LAK": -0.29, "HSE06": -0.31}}, {"line": "In 3d of atom 59", "is": "a metal with a share of the trapped electrons", "neighbours": "O at 2.06, 2.06, 2.15 and 2.41 Å; nearest metal In at 2.83 Å", "from_the_defect_Å": 4.22, "in_the_perfect_film": "O at 2.00, 2.12, 2.14, 2.16 and 2.29 Å; nearest metal In at 3.12 Å", "moved_from_there_Å": 0.3, "s_electrons_gained_in_r²SCAN": 0.07, "initial-state_shift_in_r²SCAN_eV": 0.18, "of_which_the_change_from_the_perfect_film_eV": 0.16, "shift_with_the_hole_eV": {"r²SCAN": -0.55, "LAK": -0.66, "HSE06": -0.66}}], "other_atoms_within_4_Å": {"columns": "the atom (and its neighbours), its distance from the defect in Å, its initial-state shift in r²SCAN, and the change in that from the perfect film, in eV", "rows": ["O 156 (In3) 2.41 0.16 0.34", "In 54 (6 O) 2.65 0.08 -0.17", "O 116 (In3Zn) 2.69 0.08 0.20", "In 30 (5 O, was 6 O) 2.98 0.47 0.58", "O 167 (In3Zn) 3.01 0.09 0.15", "In 53 (6 O, was 5 O) 3.02 -0.05 0.05", "O 126 (In4, was In3) 3.23 0.17 0.34", "O 120 (In3, was In4) 3.32 0.21 0.36", "In 18 (4 O, was 5 O) 3.33 0.17 0.28", "In 25 (5 O) 3.36 0.24 0.05", "Zn 63 (4 O) 3.37 0.21 0.11", "O 168 (In4) 3.42 0.01 0.01", "O 72 (In3) 3.42 0.35 0.55", "In 0 (6 O) 3.53 0.18 0.17", "O 89 (In4) 3.58 0.21 0.19", "In 45 (5 O) 3.63 -0.16 0.17", "O 94 (In4) 3.64 0.39 0.21", "O 142 (In3Zn) 3.68 0.14 -0.06", "O 146 (In3Zn, was In3) 3.83 0.62 0.83"]}, "initial-state_shifts_in_r²SCAN_of_the_cell's_101_O_other_than_a_hydroxyl's": {"mean_change_from_the_perfect_film_of_the_11_within_4_Å_eV": 0.28, "greatest_eV": {"here": 0.8, "at_the_same_sites_in_the_perfect_film": 0.92}, "number_over_+0.8_eV": {"here": 1, "at_the_same_sites_in_the_perfect_film": 1}}, "rough_addition_to_the_shifts_beside_the_defect_if_it_were_alone,_with_no_background_or_free_carriers,_as_a_point_charge_in_the_film's_calculated_static_permittivity_eV": -0.17, "mean_seconds_for_one_hole_on_16_vCPUs,_with_the_last_two_starting_from_r²SCAN's_orbitals": {"the start in PBEsol": 347, "r²SCAN": 500, "LAK": 765, "HSE06": 3272}, "run_times": ["r²SCAN ground state, with core levels and field gradients, in VASP, 2 runs (174 to 175 atoms): 475 to 511 s each on 16 vCPUs (AMD EPYC).", "single points with a core hole in r²SCAN, then LAK, then HSE06, in VASP, 3 runs (175 atoms): 4,397 to 5,528 s each on 16 vCPUs (AMD EPYC).", "LAK ground state, with core levels and field gradients, in VASP (175 atoms): 695 s on 16 vCPUs (AMD EPYC).", "HSE06 ground state, with core levels and field gradients, in VASP (175 atoms): 2,813 s on 16 vCPUs (AMD EPYC)."]}